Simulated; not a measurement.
{"formula": "Sr5Mg4In", "space_group": "P4/mmm", "property": "relaxed structure and formation energy", "method": {"name": "r²SCAN", "program": "dft", "known_error": "On alloys and other crystals with few anions or none in our tests, it missed measured formation enthalpies by 0.05 eV per atom and volumes by 1.5% on average. Its competing phases and elements may have used any of our builds. Put on one zero, their energies agreed within 0.13 meV per atom in nine of ten, but about one magnetic run in fifty ended in another state."}, "notes": ["A learned potential took the relaxation's first steps, and DFT finished it. No distortion of lower symmetry was looked for, except any that an order of spins or orbitals brings, so the crystal may be unstable against one.", "The hull is built from a list of measured and predicted phases of these elements, in the same method. Most of those were relaxed by a learned potential and then loosely by DFT, which in a few left the potential's cell as it was.", "The states at the Fermi level are averaged over about 0.1 eV.", "A label such as Sr1 counts that element's sites, in the structure's order.", "The formation energy is relative to fcc Sr (ferromagnetic in r²SCAN, unlike the real metal; the moments lower that metal by about 8 meV per Sr atom), hcp Mg and tetragonal In.", "Our list of phases has no other structure of this formula, so none was compared."], "structure": {"cell": {"a": 4.14, "c": 21.092}, "sites": [["Sr", "1a", 0, 0, 0], ["Sr", "2g", 0, 0, 0.2038], ["Sr", "2g", 0, 0, 0.4072], ["Mg", "2h", 0.5, 0.5, 0.1012], ["Mg", "2h", 0.5, 0.5, 0.3049], ["In", "1d", 0.5, 0.5, 0.5]], "relaxed_in": "r²SCAN", "before_relaxation": {"source": "a calculated one from the Alexandria database", "space_group": "P4/mmm", "cell": {"a": 4.153, "c": 20.849}, "sites": [["Sr", "1a", 0, 0, 0], ["Sr", "2g", 0, 0, 0.2026], ["Sr", "2g", 0, 0, 0.4059], ["Mg", "2h", 0.5, 0.5, 0.1004], ["Mg", "2h", 0.5, 0.5, 0.3041], ["In", "1d", 0.5, 0.5, 0.5]]}}, "values": {"formation_energy_eV_per_atom": -0.15, "energy_above_hull_meV_per_atom": 54, "cohesive_energy_eV_per_atom": 1.97, "band_gap_eV": 0.0, "states_at_fermi_level_per_eV_per_atom": 0.82, "unenhanced_sommerfeld_coefficient_mJ_per_K2_per_mol_of_atoms": 1.92, "density_g_per_cm3": 2.99, "volume_Å3_per_atom": 36.16, "magnetic_order": "none", "dimensions_of_bonding": 3, "is_polar": false, "nearest_neighbours_Å": {"Sr–In": 3.52, "Sr–Mg": 3.62}, "neighbours": {"Sr1": "8 Mg at 3.62 Å and 4 Sr at 4.14 Å", "Sr2": "8 Mg (4 at 3.62 and 4 at 3.64 Å) and 4 Sr at 4.14 Å", "Sr3": "4 In at 3.52 Å, 4 Mg at 3.64 Å and 5 Sr (1 at 3.92 and 4 at 4.14 Å)", "Mg1": "8 Sr (4 at 3.62 and 4 at 3.64 Å)", "Mg2": "8 Sr (4 at 3.62 and 4 at 3.64 Å)", "In": "8 Sr at 3.52 Å [cube]"}, "lowest_mixture_of_other_formulas": [{"formula": "SrMg2", "space_group": "P6_3/mmc", "share_of_atoms": 0.6, "formation_energy_eV_per_atom": -0.111, "structure_is_from": "the Materials Project"}, {"formula": "Sr28In11", "space_group": "Imm2", "share_of_atoms": 0.354, "formation_energy_eV_per_atom": -0.388, "structure_is_from": "the Materials Project"}, {"formula": "Sr", "share_of_atoms": 0.045}], "energy_above_that_mixture_meV_per_atom": 54}, "notes_on_the_results": {"notes": ["The relaxed crystal is itself among the listed phases, one from Alexandria.", "No moments survive from a start with parallel spins. The first, coarse run had moments, which died in the relaxation."]}, "run_times": {"relaxation_and_ground_state": ["The learned potential PET-MAD, first guess at the structure, which DFT may not use (10 atoms): 12 s on 4 vCPUs (AMD EPYC).", "r²SCAN single point, 3 runs (10 atoms): from 11 s (98 k-points, light settings) to 20 s (98 k-points, spin-polarised, light settings) on 4 vCPUs (AMD EPYC), summing to 49 s.", "r²SCAN relaxation, 3 runs (10 atoms, 5 steps): from 14 s (288 k-points) to 22 s (100 k-points, spin-polarised) on 16 vCPUs (AMD EPYC), summing to 57 s.", "r²SCAN single point with band energies (10 atoms, 128 k-points, bands at 77 k-points): 11 s on 16 vCPUs (AMD EPYC).", "Together these used 22 vCPU-minutes."]}}